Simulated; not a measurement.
{"property": "how strain changes a hop's barrier", "host": "α-Al2O3", "formula": "Al2O3", "defect": "F on a site of O paired with a vacancy of O", "symbol": "F_O–v_O", "method": "Plane-wave PAW DFT, in a supercell of 190 sites with one k-point away from Γ, Gaussian smearing of 0.01 eV and no symmetry, at 0 K and without vibrations, dispersion or spin–orbit coupling. The starts are the lowest form and the highest saddle of the lowest path for long-range travel that a search with elastic bands had found in r²SCAN, without strain and with an older build. That path keeps the vacancy within 4.0 Å of the guest. r²SCAN relaxed the atoms to 0.005 eV/Å without strain, and to 0.01 at each strain of the series. The saddle, to twice those forces, came from a minimum-mode search that tested its curvature and order once but not its ends, and was mostly followed by relaxations across that mode and our own Newton steps along it. HSE06, PBEsol and DD-r²SCAN each moved the atoms again, without strain. Each method has its own lattice and elastic constants, and its cutoff's middle is 570 eV in r²SCAN, 510 eV in HSE06, 510 eV in PBEsol and 570 eV in DD-r²SCAN. DD-r²SCAN is a dielectric-dependent global hybrid on r²SCAN, whose 32.2% of exact exchange is the inverse of r²SCAN's optical permittivity. Each relaxed cell was searched for lower electronic states. A strained one starts from the unstrained structure and magnetic order, so another form may come lower under strain. Dipoles come from the stress less the perfect supercell's, averaged over the defect's own symmetry. Charged formation energies have Kumagai and Oba's correction, with r²SCAN's static permittivity and its slope in the strain. Their dipoles take the band edge's own slope, in place of the program's estimated offset. A barrier is a plain difference of energies.", "known_error": "This kind missed its check against measurements. The main methods missed five measured migration volumes, all small, by 93% of their mean size on average. Only one was in a host with a gap, germanium, where r²SCAN has the right sign but over twice the size. No saddle's anisotropy was checked. A migration volume can depend on the supercell's size, mostly in oxides and Ge. In r²SCAN a larger supercell changed 13 of 77 migration volumes by over 10% and 0.5 Å³, with a median of 19% among those. Ten of them were among the 32 in oxides, and two among the five in Ge.", "definitions": "Strain and stress are positive in tension. The conventional cell's a lies along x and its b in the plane of x and y, and tensors are listed as xx, yy, zz, yz, xz and xy. The elastic dipole is minus the formation energy's slope in the strain, with the atoms' chemical potentials fixed. The relaxation volume is that energy's slope in the pressure, where 1 Å³ is 6.24 meV/GPa. It's the crystal's change of volume at a fixed number of sites. An atom's listed neighbours are only its nearest, and may leave out bonds that are over about a tenth longer. So these volumes and the series leave out the new site that a vacancy's atom may take elsewhere, which its formation volume and enthalpy would include. A charged defect's values depend on where its electrons go, and have the Fermi level tied to the valence band's top unless they name the conduction band. Where a strain splits either edge, dipoles and slopes take its mean. The barrier is the saddle's energy over the lowest form's, which needn't lie beside it, and leaves out the defect's formation. The migration dipole is the saddle's less the mean over the lowest form's orientations, and a positive migration volume means that pressure raises the barrier. Under biaxial strain the crystal is a film on the named plane with a free face, and under uniaxial stress a bar along the named direction with free sides, both by linear elasticity. Slopes are for the printed orientation under each equivalent plane or direction. The series takes at each sign the one that lowers the energy most, as if the defect could turn, and does so for the form and the saddle separately, so it gives the easiest copy of this hop, which needn't be enough for long-range travel. The barrier's slopes hold only while a strain splits the lowest form's orientations by less than kT.", "notes": ["Another path's top lay within 0.15 eV of this saddle, and could come lower under strain.", "This charge needn't be the stable one at a given Fermi level.", "The series changes the barrier by more than the margin at which the search met another saddle on this path and another form. No such rival was strained, so at the larger strains this needn't be the barrier to travel.", "In r²SCAN the program doubted the state or energy of the saddle (replaced_spins).", "PBEsol has no value for the saddle, since its spin was shared out differently.", "In r²SCAN the search for lower electronic states lowered the saddle by 0.14 eV, and the values are for that lower state."], "host_crystal": {"space_group": "R-3c", "a_b_c_Å": {"r²SCAN": [4.759, 4.759, 12.996], "HSE06": [4.753, 4.753, 12.98], "PBEsol": [4.774, 4.774, 13.014], "DD-r²SCAN": [4.719, 4.719, 12.89]}, "volume_per_atom_Å3": {"r²SCAN": 8.5, "HSE06": 8.46, "PBEsol": 8.56, "DD-r²SCAN": 8.29}, "bulk_modulus_GPa": {"r²SCAN": 255, "HSE06": 258, "PBEsol": 242, "DD-r²SCAN": 277}, "elastic_constants_in_r²SCAN_GPa": {"C11": 499, "C12": 162, "C13": 119, "C14": 22, "C24": -22, "C33": 503, "C44": 150, "C56": 22, "C66": 168}, "band_gap_eV": {"r²SCAN": 7.15, "HSE06": 8.17, "PBEsol": 6.04, "DD-r²SCAN": 10.51}, "gap_under_pressure_meV_per_GPa": {"r²SCAN": 49.6, "HSE06": 51.3, "PBEsol": 49.4, "DD-r²SCAN": 50.2}}, "lowest_form": {"charge": 1, "net_spin_μB": 0, "structure_in_r²SCAN": {"point_group_within_0.1_Å": "1", "in_words": "One F has 2 Al at 1.90 to 1.91 Å and 1 Al at 2.13 Å, and lies on a site of O, which in the perfect crystal has 4 neighbours at a mean 1.91 Å. A site of O, which in the perfect crystal has 4 neighbours at a mean 1.91 Å, is empty, with 1 Al at 1.50 Å, 1 Al at 1.83 Å and 2 Al at 1.99 to 2.02 Å from its middle. The host's other largest moves are Al by 0.36 Å.", "nearest_atoms_Å": ["F 1.62 -0.06 1.10", "Al -0.26 -0.06 -0.49", "Al -2.34 -1.41 -1.94", "Al 2.48 -1.51 1.98", "Al 2.44 1.38 0.14", "Al -2.36 1.33 -2.44", "Al -2.38 1.36 0.25", "Al -0.05 -0.06 2.42"]}, "Bader_charges_and_volumes_in_r²SCAN": "F -0.94 e and 10.7 Å³; the perfect host's Al +2.60 e and 3.1 Å³; the perfect host's O -1.73 e and 12.1 Å³", "elastic_dipole_eV": {"r²SCAN": [-3.2, -3.3, 5.7, -1.3, -0.9, -1.5], "HSE06": [-3.2, -3.3, 5.5, -1.3, -0.9, -1.5], "PBEsol": [-3.0, -2.9, 5.8, -1.2, -0.9, -1.4], "DD-r²SCAN": [-3.5, -3.7, 5.4, -1.4, -1.0, -1.6]}, "relaxation_volume_Å3": {"r²SCAN": 0.0, "HSE06": -0.1, "PBEsol": 0.1, "DD-r²SCAN": -0.2}, "relaxation_volume_with_the_Fermi_level_at_the_conduction_band_Å3": {"r²SCAN": 7.9, "HSE06": 8.1, "PBEsol": 8.0, "DD-r²SCAN": 7.8}}, "saddle": {"charge": 1, "net_spin_μB": 0, "structure_in_r²SCAN": {"point_group_within_0.1_Å": "1", "in_words": "One F has 3 Al at 1.86 to 2.09 Å, and lies 0.31 Å from a site of O, which in the perfect crystal has 4 neighbours at a mean 1.91 Å. One O lies between the sites, with 1 Al at 1.79 Å and 2 Al at 2.00 to 2.08 Å. A site of O, which in the perfect crystal has 4 neighbours at a mean 1.91 Å, is empty, with 2 Al at 1.74 to 1.85 Å and 2 Al at 2.00 to 2.06 Å from its middle. A site of O, which in the perfect crystal has 4 neighbours at a mean 1.91 Å, is empty, with 1 Al at 1.70 Å and 3 Al at 1.90 to 2.03 Å from its middle. The largest moments, in μB, are 0.17 on Al, -0.15 on Al, 0.11 on Al and -0.11 on Al.", "nearest_atoms_Å": ["F 0.23 -1.71 -0.91", "O 0.10 0.32 0.25", "Al 1.02 0.03 -1.50", "Al 0.98 -0.07 2.09", "Al -1.41 1.28 0.08", "Al -1.42 -1.47 0.63", "Al 1.10 -2.96 0.15", "Al 1.06 2.69 -2.11", "Al 1.06 2.68 0.61", "Al -1.39 1.31 2.82", "Al -1.44 -1.50 -2.15"]}, "Bader_charges_and_volumes_in_r²SCAN": "F -0.95 e and 10.0 Å³; O -1.97 e and 14.4 Å³", "elastic_dipole_eV": {"r²SCAN": [6.2, 3.9, 3.9, 1.2, 0.2, 2.0], "HSE06": [6.2, 3.9, 3.7, 1.2, 0.2, 1.8], "DD-r²SCAN": [6.0, 3.5, 2.8, 1.2, 0.1, 2.3]}, "relaxation_volume_Å3": {"r²SCAN": 2.9, "HSE06": 2.8, "DD-r²SCAN": 2.4}, "relaxation_volume_with_the_Fermi_level_at_the_conduction_band_Å3": {"r²SCAN": 10.9, "HSE06": 11.1, "DD-r²SCAN": 10.4}}, "hop": {"largest_moves_between_its_ends": "O by (-0.9, -1.4, 2.1) Å", "barrier_eV": {"r²SCAN": 4.55, "HSE06": 4.69, "DD-r²SCAN": 4.92}, "migration_dipole_eV": {"r²SCAN": [9.4, 7.1, -1.8, 1.2, 0.2, 2.0], "HSE06": [9.5, 7.1, -1.9, 1.2, 0.2, 1.8], "DD-r²SCAN": [9.5, 7.1, -2.6, 1.2, 0.1, 2.3]}, "migration_volume_Å3": {"r²SCAN": 2.9, "HSE06": 2.9, "DD-r²SCAN": 2.6}, "slopes_of_the_barrier": {"meV_per_%_of_biaxial_strain": {"(0 0 1)": {"r²SCAN": -174, "HSE06": -175, "DD-r²SCAN": -179}}, "meV_per_%_of_strain_under_uniaxial_stress": {"[1 0 0]": {"r²SCAN": -74, "HSE06": -74, "DD-r²SCAN": -77}, "[0 1 0]": {"r²SCAN": -33, "HSE06": -35, "DD-r²SCAN": -31}, "[1 1 0]": {"r²SCAN": -76, "HSE06": -75, "DD-r²SCAN": -81}}}, "classical_rates_with_an_assumed_prefactor_of_1e13_per_s": {"at_400_°C": {"log10_of_hops_per_s": {"r²SCAN": -21.0, "HSE06": -22.1, "DD-r²SCAN": -23.8}, "factor_at_1_GPa_of_pressure": {"r²SCAN": 0.73, "HSE06": 0.73, "DD-r²SCAN": 0.76}, "range_of_the_methods_in_decades": 2.8}, "at_1000_°C": {"log10_of_hops_per_s": {"r²SCAN": -5.0, "HSE06": -5.6, "DD-r²SCAN": -6.5}, "factor_at_1_GPa_of_pressure": {"r²SCAN": 0.85, "HSE06": 0.85, "DD-r²SCAN": 0.86}, "range_of_the_methods_in_decades": 1.5}}}, "agreement_of_the_methods": "Each of the defect's volumes and slopes has 3 to 4 methods. Of the 8 that aren't close to zero, they agree on every sign, and their range is a median 7% of the largest size.", "series_in_r²SCAN": {"hydrostatic_pressure": {"volume_change_%": [-1.5, 0.0, 1.5], "pressure_GPa": [3.96, 0.0, -3.71], "lowest_form": {"mean_distance_from_F_to_its_3_nearest_Al_Å": [1.968, 1.981, 1.994], "mean_distance_from_an_empty_site_of_O_to_its_neighbours_Å": [1.824, 1.838, 1.852]}, "saddle": {"mean_distance_from_F_to_its_2_nearest_Al_Å": [1.919, 1.929, 1.938], "mean_distance_from_an_empty_site_of_O_to_its_neighbours_less_any_that_has_left_its_site_Å": [1.902, 1.917, 1.93]}, "barrier_eV": [4.614, 4.545, 4.474]}, "biaxial_strain_on_(0 0 1)": {"strain_%": [-2.0, -1.0, 0.0, 1.0, 2.0], "stress_GPa": [-12.97, -6.27, 0.0, 5.85, 11.31], "volume_change_per_unit_strain": 1.53, "lowest_form": {"mean_distance_from_F_to_its_3_nearest_Al_Å": [1.951, 1.966, 1.981, 1.996, 2.012], "mean_distance_from_an_empty_site_of_O_to_its_neighbours_Å": [1.809, 1.823, 1.838, 1.853, 1.869]}, "saddle": {"mean_distance_from_F_to_its_2_nearest_Al_Å": [1.907, 1.918, 1.929, 1.939, 1.949], "mean_distance_from_an_empty_site_of_O_to_its_neighbours_less_any_that_has_left_its_site_Å": [1.887, 1.901, 1.917, 1.932, 1.949]}, "barrier_eV": [4.85, 4.708, 4.545, 4.362, 4.16]}, "uniaxial_stress_along_[1 0 0]_unless_another_is_named": {"strain_%": [-1.0, 0.0, 1.0], "stress_GPa": [-4.31, 0.0, 4.23], "volume_change_per_unit_strain": 0.54, "lowest_form": {"direction": ["[1 1 0]", null, "[0 1 0]"], "mean_distance_from_F_to_its_3_nearest_Al_Å": [1.973, 1.981, 1.982], "mean_distance_from_an_empty_site_of_O_to_its_neighbours_Å": [1.833, 1.838, 1.846]}, "saddle": {"direction": ["[0 1 0]", null, "[1 1 0]"], "mean_distance_from_F_to_its_2_nearest_Al_Å": [1.926, 1.929, 1.947], "mean_distance_from_an_empty_site_of_O_to_its_neighbours_less_any_that_has_left_its_site_Å": [1.912, 1.917, 1.923]}, "barrier_eV": [4.593, 4.545, 4.476]}}, "run_times": ["r²SCAN relaxation and search for lower states of the perfect supercell, in the DFT code (190 atoms): 118 s on 8 vCPUs (AMD EPYC).", "r²SCAN relaxation and search for lower states, in the DFT code (189 atoms): 223 s on 8 vCPUs (Intel Xeon).", "r²SCAN relaxations and searches for lower states under strain of the perfect supercell, in the DFT code, 4 runs (190 atoms): 191 to 291 s each on 8 vCPUs (AMD EPYC).", "r²SCAN relaxations and searches for lower states under strain, in the DFT code (189 atoms): 2,992 s on 8 vCPUs (Intel Xeon).", "r²SCAN saddle search and search for lower states, in the DFT code (189 atoms): 2,881 s on 8 vCPUs (Intel Xeon).", "r²SCAN saddle searches and searches for lower states under strain, in the DFT code (189 atoms): 3,746 s on 8 vCPUs (Intel Xeon).", "HSE06 relaxation and search for lower states of the perfect supercell, in the DFT code (190 atoms): 35 s on one H200.", "HSE06 relaxation and search for lower states, in the DFT code (189 atoms): 21 s on one H200.", "HSE06 saddle search and search for lower states, in the DFT code (189 atoms): 33 s on one H200.", "PBEsol relaxation and search for lower states of the perfect supercell, in the DFT code (190 atoms): 55 s on 8 vCPUs (AMD EPYC).", "PBEsol relaxation and search for lower states, in the DFT code (189 atoms): 114 s on 8 vCPUs (Intel Xeon).", "PBEsol saddle search and search for lower states, in the DFT code (189 atoms): 2,297 s on 8 vCPUs (Intel Xeon).", "DD-r²SCAN relaxation and search for lower states of the perfect supercell, in the DFT code (190 atoms): 36 s on one H200.", "DD-r²SCAN relaxation and search for lower states, in the DFT code (189 atoms): 33 s on one H200.", "DD-r²SCAN saddle search and search for lower states, in the DFT code (189 atoms): 66 s on one H200."]}